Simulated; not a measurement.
{"formula": "CaZnAs", "space_group": "C2/m", "property": "electric field gradients and quadrupole couplings", "method": {"name": "r²SCAN", "program": "dft", "known_error": "In our tests on 74 crystals, 83 quadrupole couplings of various elements lay typically 10% from the measured ones, and within 25% four times in five, though small ones can be far off."}, "notes": ["The gradients are for atoms at rest. Vzz is the tensor's principal value of largest size. A coupling is the size of eQVzz/h, for the isotope's tabulated quadrupole moment Q (Stone, IAEA, INDC(NDS)-0833, 2021)."], "caution": "Some of these results are doubtful; see the notes after them.", "values": {"sites": {"Ca": {"Vzz_1e21_V_per_m2": -1.59, "asymmetry": 0.39, "isotope": "43Ca", "quadrupole_coupling_size_MHz": 1.56, "highest_NQR_line_MHz": 0.33}, "Zn": {"Vzz_1e21_V_per_m2": 4.47, "asymmetry": 0.98, "isotope": "67Zn", "quadrupole_coupling_size_MHz": 13.2, "highest_NQR_line_MHz": 3.5}, "As": {"Vzz_1e21_V_per_m2": 3.61, "asymmetry": 0.84, "Vzz_axis": "along b", "isotope": "75As", "quadrupole_coupling_size_MHz": 27.1, "highest_NQR_line_MHz": 15.1}}}, "structure": {"cell": {"a": 10.035, "b": 4.213, "c": 6.537, "beta": 100.32}, "sites": [["Ca", "4i", 0.1211, 0, 0.2845], ["Zn", "4i", 0.3887, 0, 0.0662], ["As", "4i", 0.1743, 0, 0.7484]], "relaxed_in": "r²SCAN", "starting_structure": "a calculated one from the Open Quantum Materials Database"}, "ground_state": {"method": "r²SCAN", "program": "dft", "energy_above_hull_meV_per_atom": 80, "magnetic_order": "none"}, "notes_on_the_results": {"notes": ["By Löwdin's projections, As's p orbital along the axis of Vzz holds 1.49 electrons, and the two across it 1.50 each on average. These counts move charge from anions to cations, so they compare only between sites with like neighbours, and to about 0.03 electron. In our tests an imbalance of under 0.2 electron followed the gradient poorly.", "Where the asymmetry is near 1, Vzz's sign and axis say little.", "The remaining notes are on the crystal's structure and ground state.", "At its size, the gap in r²SCAN is typically 20 to 40% too narrow, by our tests, and can be under half the real one."]}, "run_times": {"this_property": ["r²SCAN single point with electric field gradients (6 atoms, 288 k-points): 14 s on 4 vCPUs (AMD EPYC).", "r²SCAN single point (6 atoms, 288 k-points): 17 s on 4 vCPUs (AMD EPYC).", "Together these used 2.1 vCPU-minutes."]}}